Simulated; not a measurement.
{"formula": "Hf2Mn3Ge", "space_group": "R-3m", "property": "a calculation that gave no result", "of": {"calculation": "magnetocrystalline anisotropy", "settings": {"functional": "r2SCAN", "self-consistent": false}}, "method": {"name": "magnetocrystalline anisotropy, for the crystal as relaxed in r²SCAN", "program": "dft"}, "notes": ["The remaining notes are on the crystal's structure and ground state.", "r²SCAN can give a metal moments that are too large, or that the real one lacks, and can choose the wrong order.", "r²SCAN's large moments on Mn made several metals' volumes over 5% too large in our tests."], "caution": "The crystal's structure or ground state is in some doubt; see the notes after the results.", "structure": {"cell": {"a": 5.079, "c": 12.687}, "sites": [["Hf", "6c", 0, 0, 0.377], ["Mn", "9d", 0.5, 0, 0.5], ["Ge", "3a", 0, 0, 0]], "relaxed_in": "r²SCAN", "starting_structure": "a calculated one from the Alexandria database"}, "ground_state": {"method": "r²SCAN", "program": "dft", "energy_above_hull_meV_per_atom": 91, "magnetic_order": "ferrimagnetic"}, "notes_on_the_results": {"notes": ["The anisotropy is not settled, since spin–orbit coupling cants the spins or mixes the levels too strongly for second variation to hold. Second variation gives K = 88.70 MJ/m³, which isn't given as a value. Spin–orbit coupling is added to the collinear state by second variation. In r²SCAN the spin moments within atomic spheres are Hf −0.32; Mn 2.85 and −3.01 μB. The net spin moment gives μ₀M = 0.20 T. The magnetic atoms are taken to be those of Mn. The finest k-mesh has 3,136 points, with 63 empty bands and a smearing of 0.1 eV.", "The remaining notes are on the crystal's structure and ground state.", "Another structure of this formula, one from Alexandria in space group P6_3/mmc, lies 41 meV per atom below the crystal.", "A non-collinear magnetic order, of which none was calculated, is likely to be lower.", "In its magnetic order, a distortion strains the crystal by up to 1.7% and shifts atoms by up to 0.02 Å, which is averaged out in the structure that is given."]}, "run_times": {"this_calculation": ["r²SCAN single point with force-theorem magnetic anisotropy, 2 runs (6 atoms, 392 k-points, spin-polarised): 65 s and 77 s (3,136-point k-mesh for the non-self-consistent bands) on 16 vCPUs.", "pymatgen, Ewald sums of magnetic dipoles: 1 s on 4 vCPUs (AMD EPYC).", "Together these used 38 vCPU-minutes."]}}